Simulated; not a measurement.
{"material": "amorphous SiO₂/largely crystalline HfO₂ with an oxide layer of 50% Al and 50% Ge", "family": "dipole layers between amorphous silica and largely crystalline hafnia", "design": {"dopant": "Ge", "codopant": "Al", "share": 50}, "added_cations_1e14_per_cm2": {"Al": 3.63, "Ge": 3.63}, "method": "Learned potentials made this structure. NEP89 quenched the two films, and PET-MAD relaxed them, and then, with every mass set to 25 u, melted the middle of the stack at 5000 K, held it at 3200 K for 4.5 ps, cooled it to 1400 K in 9 ps and then to 100 K, and relaxed it. r²SCAN at 500 eV (PAW, Γ point, dipole correction) then relaxed it for up to 12 steps, towards 0.12 eV/Å. Atoms tagged 0 stayed where the potentials put them, and those tagged 2 moved as one body. The undoped stacks' and crystalline oxides' values were calculated beforehand in the DFT code, with the same PAW files. A threshold shift is the vacuum step of a blank, which is the same stack with a layer of HfO₂, less this stack's.", "check_against_measurements": "This method missed its check: for six elements, differences between mean shifts were 0.32 V off, where 0.25 was allowed and predicting no change gives 0.44. That supports a large change's direction, and not its size. The other quantities are unchecked. Measured with Al alone, in other stacks: +40 mV for each 10¹⁴/cm² (Suarez-Segovia et al., IEEE Electron Device Letters), and +0.12 V for 0.56 nm of its oxide (Zheng et al., IEEE Transactions on Electron Devices, 2022). No measured shift was compared for Ge.", "limits": "There is no silicon channel, gate metal or fixed charge, and the layer was put at the interface by hand. The potentials have no explicit long-range electrostatics. PET-MAD's energies favour large dipoles more than r²SCAN's do, so it probably exaggerates differences between layers. The slab's free faces can set its gap. The melt's height is fixed by an assumed volume for each oxide, which the added thickness mostly repeats.", "note": "This is one small glass. Its step scatters from glass to glass by 0.6 to 1.2 V, depending on the layer, so only the mean of many is a prediction. A state's shares are as the DFT code divides it among the atoms, and another division would give other shares.", "zero_of_the_shifts": "The blank only adds HfO₂ to HfO₂, which should shift nothing, yet its vacuum step lies 0.26 ± 0.05 V from that of the stack with no layer, for an unknown cause. So the zero of these shifts is unsure by about that much, and those from the blank were mostly more negative than the measured ones.", "threshold_shift_of_all_cells_V": {"mean": 0.237, "standard_error": 0.084, "cells": 124, "mean_from_the_stack_with_no_layer": 0.502}, "r2SCAN": {"vacuum_step_hafnia_less_silica_eV": -1.985, "slab_gap_eV": 3.672, "highest_filled_state_shares": {"O": 0.94, "Si": 0.01, "Hf": 0.04, "Al": 0.0, "Ge": 0.0}, "lowest_empty_state_shares": {"O": 0.49, "Si": 0.0, "Hf": 0.34, "Al": 0.01, "Ge": 0.16}, "threshold_shift_V": 0.883, "largest_force_left_eV_per_angstrom": 0.07, "dopants": {"Al": {"effective_coordination_number": 4.02, "oxygen_bond_angstrom": 1.777, "share_of_its_oxygens_on_Si": 0.14, "share_of_its_oxygens_on_Hf": 0.57}, "Ge": {"effective_coordination_number": 4.39, "oxygen_bond_angstrom": 1.797, "share_of_its_oxygens_on_Si": 0.12, "share_of_its_oxygens_on_Hf": 0.71}}, "Si_O_Si_bridges": 44, "oxygens_on_one_Si": 8, "O_O_bonds": 0}, "structure_from_the_learned_potentials": {"cell_angstrom": [10.5, 10.5, 29.0], "elements": "O Si O Si O O Si Si O Si O Si O O O O Si O O O O Si Si O O O Si O O O O O Si O O O O Si O O O O Si O O Si Si Si O O O Si O O Si O O O O O O Si Si O O O O O Si Si Si Si O O O O O Hf O Hf O Hf O O O O Hf O O O Hf O O O Hf Hf O O O O O Hf O O O Hf O O O O O Hf Hf Hf Hf Hf Hf O O Hf O O O O Hf Hf O Hf O O Hf O Hf O O O O Hf Hf Hf O O O O O Al Al O O O O O Al O Ge O Ge O O O O O Ge Ge Al O", "tags": "1100011110000011101010000110011010101000100101000000110010011111111111001212111211112212122112111112212212221221121221222122121222221111221212111111111111111111111111", "positions_angstrom": [[0.217, 8.291, 17.825], [6.804, 1.185, 10.789], [5.775, 4.204, 5.668], [0.482, 7.724, 6.311], [7.397, 4.171, 7.678], [2.569, 3.701, 10.11], [4.348, 2.214, 12.569], [1.556, 8.242, 12.441], [7.238, 7.021, 15.078], [7.151, 4.893, 6.231], [1.87, 5.605, 8.547], [2.647, 4.184, 8.557], [4.549, 8.046, 6.569], [10.038, 4.964, 7.543], [6.836, 2.427, 9.731], [3.165, 5.983, 11.125], [6.504, 6.505, 9.962], [0.224, 9.252, 5.767], [7.583, 7.72, 9.872], [6.677, 8.81, 7.682], [5.484, 1.423, 11.712], [1.114, 0.074, 6.219], [10.056, 5.0, 5.911], [2.691, 8.866, 8.472], [0.391, 0.531, 7.588], [9.41, 3.474, 10.808], [2.746, 4.465, 11.559], [0.072, 7.45, 7.887], [1.223, 1.496, 5.438], [10.073, 5.859, 10.0], [8.667, 9.323, 13.83], [8.544, 4.627, 5.407], [2.56, 9.14, 10.032], [0.797, 4.043, 5.431], [3.956, 8.637, 10.73], [3.434, 2.932, 5.722], [6.849, 10.27, 9.964], [5.918, 7.465, 7.2], [4.088, 4.281, 7.821], [10.306, 6.548, 5.429], [0.535, 7.276, 13.075], [8.363, 1.619, 7.773], [0.286, 5.98, 8.567], [0.349, 1.548, 12.096], [2.669, 10.062, 6.273], [5.918, 7.098, 16.021], [9.507, 0.617, 8.395], [7.537, 9.067, 9.028], [5.611, 6.534, 8.492], [2.092, 7.518, 6.259], [8.942, 9.605, 8.5], [4.738, 3.371, 6.625], [8.146, 1.337, 11.71], [9.928, 1.138, 9.826], [7.131, 2.637, 8.162], [1.788, 3.089, 7.685], [7.471, 5.252, 10.319], [5.706, 2.26, 7.395], [6.842, 6.506, 6.263], [6.03, 3.614, 16.028], [2.131, 0.151, 10.434], [9.568, 1.923, 11.17], [4.052, 7.24, 11.563], [1.52, 9.802, 12.864], [1.514, 4.518, 12.598], [5.576, 6.77, 11.298], [4.105, 3.759, 12.156], [1.491, 8.183, 10.812], [1.69, 0.647, 11.948], [8.997, 5.041, 10.931], [1.808, 2.898, 6.047], [3.081, 8.616, 6.907], [9.308, 0.249, 19.919], [2.065, 9.002, 23.589], [1.951, 2.527, 19.526], [5.565, 9.0, 23.585], [4.125, 8.416, 18.616], [0.107, 6.74, 19.445], [9.101, 7.995, 19.822], [3.816, 2.602, 23.151], [3.557, 0.289, 17.886], [3.894, 1.574, 19.551], [9.652, 2.607, 19.238], [5.55, 2.752, 19.356], [3.818, 4.072, 21.76], [7.317, 4.071, 21.769], [5.56, 4.25, 17.834], [2.074, 6.559, 23.533], [7.366, 1.302, 14.47], [0.315, 4.075, 21.772], [7.315, 2.598, 23.156], [0.678, 3.175, 17.123], [5.287, 0.132, 19.897], [9.065, 6.558, 23.54], [3.735, 6.668, 19.485], [9.399, 4.422, 17.236], [3.69, 2.876, 17.532], [7.046, 8.527, 18.688], [1.939, 7.776, 19.595], [2.069, 3.75, 23.581], [7.319, 1.346, 21.569], [5.633, 9.774, 17.96], [3.824, 6.6, 21.575], [0.308, 1.349, 21.574], [2.318, 8.179, 16.335], [5.568, 5.189, 22.057], [0.313, 9.32, 21.775], [7.318, 6.598, 21.578], [8.806, 6.277, 17.779], [3.814, 9.32, 21.768], [9.063, 3.749, 23.589], [0.13, 5.451, 13.823], [2.059, 4.129, 18.245], [3.817, 7.851, 23.162], [2.1, 9.229, 18.238], [0.315, 7.854, 23.169], [9.065, 5.19, 22.065], [8.528, 9.441, 16.333], [5.567, 1.306, 23.521], [7.316, 7.85, 23.165], [3.814, 1.345, 21.569], [7.6, 3.724, 18.182], [7.318, 9.318, 21.771], [5.567, 6.556, 23.535], [8.91, 9.433, 18.372], [0.314, 2.602, 23.159], [4.683, 2.196, 14.162], [5.566, 10.434, 22.052], [0.317, 6.601, 21.583], [9.063, 9.001, 23.593], [2.064, 10.437, 22.058], [5.563, 3.748, 23.582], [7.51, 6.595, 19.287], [2.179, 1.214, 15.634], [7.401, 0.564, 18.17], [0.546, 0.46, 17.926], [2.064, 1.31, 23.526], [9.064, 10.438, 22.059], [7.688, 2.041, 19.43], [2.068, 5.191, 22.059], [3.705, 5.319, 17.976], [9.062, 1.307, 23.532], [9.113, 5.381, 20.022], [5.621, 5.645, 19.843], [3.168, 7.681, 13.03], [0.632, 1.535, 16.444], [8.654, 0.229, 14.901], [2.027, 5.309, 19.938], [9.971, 7.133, 15.333], [9.143, 5.424, 12.475], [9.879, 1.266, 15.394], [0.724, 5.668, 17.692], [3.065, 7.128, 14.97], [5.639, 8.661, 16.344], [0.432, 1.348, 19.615], [6.19, 6.197, 17.403], [8.582, 8.12, 15.065], [9.561, 4.522, 15.346], [1.937, 0.081, 19.953], [1.735, 6.01, 15.182], [5.308, 0.945, 16.331], [2.929, 1.484, 12.485], [6.104, 2.122, 15.174], [3.621, 1.432, 16.466], [0.835, 7.077, 16.427], [4.638, 6.533, 15.24]]}, "structure_after_r2SCAN": {"cell_angstrom": [10.5, 10.5, 29.0], "elements": "O Si O Si O O Si Si O Si O Si O O O O Si O O O O Si Si O O O Si O O O O O Si O O O O Si O O O O Si O O Si Si Si O O O Si O O Si O O O O O O Si Si O O O O O Si Si Si Si O O O O O Hf O Hf O Hf O O O O Hf O O O Hf O O O Hf Hf O O O O O Hf O O O Hf O O O O O Hf Hf Hf Hf Hf Hf O O Hf O O O O Hf Hf O Hf O O Hf O Hf O O O O Hf Hf Hf O O O O O Al Al O O O O O Al O Ge O Ge O O O O O Ge Ge Al O", "tags": "1100011110000011101010000110011010101000100101000000110010011111111111001212111211112212122112111112212212221221121221222122121222221111221212111111111111111111111111", "positions_angstrom": [[0.618, 8.184, 17.536], [6.855, 1.168, 10.773], [5.775, 4.204, 5.668], [0.482, 7.724, 6.311], [7.397, 4.171, 7.678], [2.668, 3.631, 10.082], [4.421, 2.113, 12.603], [1.636, 8.173, 12.388], [7.549, 6.922, 14.693], [7.151, 4.893, 6.231], [1.87, 5.605, 8.547], [2.647, 4.184, 8.557], [4.549, 8.046, 6.569], [10.038, 4.964, 7.543], [6.831, 2.42, 9.732], [3.258, 5.892, 11.12], [6.557, 6.471, 9.932], [0.224, 9.252, 5.767], [7.605, 7.707, 9.852], [6.677, 8.81, 7.682], [5.561, 1.348, 11.748], [1.114, 0.074, 6.219], [10.056, 5.0, 5.911], [2.691, 8.866, 8.472], [0.391, 0.531, 7.588], [9.485, 3.438, 10.753], [2.86, 4.365, 11.525], [0.072, 7.45, 7.887], [1.223, 1.496, 5.438], [10.104, 5.855, 10.01], [9.062, 9.201, 13.526], [8.544, 4.627, 5.407], [2.649, 9.129, 10.022], [0.797, 4.043, 5.431], [4.056, 8.566, 10.647], [3.434, 2.932, 5.722], [6.853, 10.255, 9.963], [5.918, 7.465, 7.2], [4.088, 4.281, 7.821], [10.306, 6.548, 5.429], [0.658, 7.111, 12.907], [8.363, 1.619, 7.773], [0.286, 5.98, 8.567], [0.415, 1.489, 12.085], [2.669, 10.062, 6.273], [6.256, 6.966, 15.675], [9.507, 0.617, 8.395], [7.537, 9.067, 9.028], [5.611, 6.534, 8.492], [2.092, 7.518, 6.259], [8.942, 9.605, 8.5], [4.738, 3.371, 6.625], [8.219, 1.318, 11.646], [10.007, 1.104, 9.808], [7.131, 2.637, 8.162], [1.788, 3.089, 7.685], [7.529, 5.222, 10.291], [5.706, 2.26, 7.395], [6.842, 6.506, 6.263], [6.53, 3.527, 15.725], [2.255, 0.131, 10.482], [9.651, 1.895, 11.137], [4.134, 7.179, 11.493], [1.564, 9.715, 12.864], [1.6, 4.33, 12.51], [5.655, 6.704, 11.287], [4.187, 3.653, 12.192], [1.588, 8.156, 10.769], [1.757, 0.583, 11.986], [9.046, 4.997, 10.912], [1.808, 2.898, 6.047], [3.081, 8.616, 6.907], [9.734, 0.155, 19.614], [2.527, 8.882, 23.256], [2.373, 2.408, 19.188], [6.027, 8.88, 23.252], [4.549, 8.305, 18.299], [0.535, 6.66, 19.157], [9.517, 7.905, 19.524], [4.278, 2.483, 22.818], [3.975, 0.171, 17.546], [4.316, 1.433, 19.204], [10.06, 2.508, 18.893], [5.952, 2.632, 19.038], [4.28, 3.952, 21.428], [7.779, 3.951, 21.437], [5.974, 4.146, 17.526], [2.536, 6.439, 23.201], [7.702, 1.127, 14.182], [0.777, 3.955, 21.44], [7.776, 2.478, 22.823], [1.136, 3.041, 16.802], [5.742, 0.019, 19.561], [9.526, 6.438, 23.208], [4.168, 6.552, 19.156], [9.807, 4.254, 17.124], [4.121, 2.765, 17.162], [7.475, 8.414, 18.348], [2.379, 7.659, 19.272], [2.531, 3.631, 23.248], [7.781, 1.226, 21.237], [6.06, 9.651, 17.618], [4.285, 6.481, 21.242], [0.769, 1.229, 21.242], [2.68, 8.029, 16.065], [6.03, 5.07, 21.725], [0.775, 9.201, 21.443], [7.78, 6.479, 21.246], [9.211, 6.162, 17.496], [4.276, 9.2, 21.436], [9.525, 3.63, 23.256], [0.285, 5.3, 13.711], [2.5, 4.017, 17.902], [4.278, 7.732, 22.829], [2.542, 9.115, 17.914], [0.777, 7.734, 22.836], [9.527, 5.071, 21.732], [8.866, 9.308, 16.027], [6.028, 1.187, 23.188], [7.777, 7.731, 22.832], [4.276, 1.226, 21.237], [7.985, 3.632, 17.959], [7.779, 9.198, 21.438], [6.028, 6.436, 23.202], [9.343, 9.335, 18.057], [0.776, 2.483, 22.826], [4.894, 2.042, 14.2], [6.028, 10.314, 21.719], [0.779, 6.481, 21.251], [9.525, 8.882, 23.26], [2.526, 10.318, 21.725], [6.024, 3.629, 23.249], [7.931, 6.506, 18.958], [2.566, 0.974, 15.383], [7.855, 0.461, 17.851], [0.932, 0.338, 17.637], [2.525, 1.191, 23.193], [9.525, 10.318, 21.726], [8.078, 1.907, 19.134], [2.53, 5.071, 21.726], [4.133, 5.216, 17.637], [9.523, 1.188, 23.199], [9.583, 5.256, 19.693], [6.058, 5.523, 19.51], [3.29, 7.649, 12.94], [1.038, 1.4, 16.145], [9.03, 0.089, 14.616], [2.512, 5.178, 19.62], [10.243, 6.978, 15.165], [9.207, 5.317, 12.469], [10.253, 1.106, 15.138], [1.131, 5.545, 17.446], [3.367, 6.968, 14.74], [5.985, 8.528, 16.01], [0.866, 1.254, 19.287], [6.585, 6.088, 17.056], [8.909, 7.992, 14.751], [9.839, 4.314, 15.233], [2.4, -0.033, 19.629], [2.02, 5.869, 14.949], [5.784, 0.839, 16.152], [3.006, 1.383, 12.589], [6.534, 1.993, 14.978], [4.061, 1.329, 16.073], [1.166, 6.951, 16.182], [4.96, 6.383, 14.923]]}, "run_times": ["melt and quench of 2 cells with the learned potential PET-MAD, 64 runs (166 atoms): 2,075 to 5,449 s each on 4 vCPUs (AMD EPYC, Intel Xeon).", "r²SCAN relaxation, 128 runs (166 atoms): 101 to 726 s each on 16 vCPUs (AMD EPYC, Intel Xeon).", "HSE06 single point, 4 runs (166 atoms): 355 to 490 s each on 16 vCPUs (AMD EPYC)."]}